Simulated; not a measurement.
{"formula": "Ti8Mo2Mn", "space_group": "C2/m", "property": "plasma frequency and Fermi velocity", "method": {"name": "r²SCAN", "program": "The DFT code and BoltzTraP2 26.3.1", "known_error": "In our tests on 28 metals, its plasma frequencies missed the measured ones by 13% in the median and were mostly too high, most of all in the magnets Fe and FeSn, at 1.7 and 2.6 times the measured."}, "notes": ["BoltzTraP2 interpolated the bands from 11327 irreducible k-points. The sums over the Fermi surface are at 300 K, without spin–orbit coupling. The plasma frequency is Drude's, unscreened. All electrons are taken to have one mean free path λ, which isn't calculated. Correlations that make electrons heavier are left out.", "These are the figures of the magnetic order that is given, and can change much with that order.", "The remaining notes are on the crystal's structure and ground state.", "r²SCAN can give a metal moments that are too large, or that the real one lacks, and can choose the wrong order."], "caution": "The crystal's structure or ground state is in some doubt; see the notes after the results.", "values": {"plasma_frequency_eV": 2.04, "rms_fermi_velocity_1e5_m_per_s": 1.6, "resistivity_times_mean_free_path_1e-16_ohm_m2": 20.5, "lowest_plasma_frequency_eV": 1.81, "highest_plasma_frequency_eV": 2.15, "resistivity_times_mean_free_path_along_best_axis_1e-16_ohm_m2": 18.6, "resistivity_times_mean_free_path_along_worst_axis_1e-16_ohm_m2": 24.7}, "structure": {"cell": {"a": 13.255, "b": 4.5, "c": 7.047, "beta": 120.11}, "sites": [["Ti", "4i", 0.1005, 0, 0.4585], ["Ti", "4i", 0.1821, 0, 0.9336], ["Ti", "4i", 0.3558, 0, 0.8004], ["Ti", "4i", 0.4461, 0, 0.2682], ["Mo", "4i", 0.2749, 0, 0.3611], ["Mn", "2a", 0, 0, 0]], "relaxed_in": "r²SCAN", "starting_structure": "a calculated one from the Alexandria database"}, "ground_state": {"method": "r²SCAN", "program": "dft", "energy_above_hull_meV_per_atom": 26, "magnetic_order": "antiferromagnetic"}, "notes_on_the_results": {"notes": ["The plasma frequency is 1.81 eV at 2° from c and 2.15 across that direction, with a root mean square of 2.04. On their own k-mesh, these sums have 1.03 states per eV and atom at the Fermi level.", "The resistivity times λ is 18.6 × 10⁻¹⁶ Ω m² at 6° from the normal to the bc plane, 19.1 along b and 24.7 at 6° from c, with a harmonic mean of 20.5.", "The remaining notes are on the crystal's structure and ground state.", "The crystal's relaxation moved far from the starting structure."]}, "run_times": {"this_property": ["r²SCAN single point with band energies, 54 runs (22 atoms, 288 k-points, spin-polarised): from 66 s to 4.7 min (both of those: bands at 314 k-points) on 16 vCPUs, summing to 1.9 h.", "BoltzTraP2, band interpolation and Boltzmann transport, 4 runs (22 atoms, 34 bands): from 6 s (69 irreducible k-points) to 13 s (1,256 irreducible k-points) on 4 vCPUs (Intel Xeon), summing to 32 s.", "BoltzTraP2, band interpolation and Boltzmann transport, 2 runs (22 atoms, 34 bands): 41 s (3,634 irreducible k-points) and 8.2 min (11,327 irreducible k-points) on 32 vCPUs.", "Together these used 35 vCPU-hours."]}}